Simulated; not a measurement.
{"reaction": "[GeF₂(H₂O)] + F⁻ ⇌ [GeF₃]⁻ + H₂O", "what": "Binding of F⁻, to give Ge(II) with 3 × fluoride, at a net charge of −1", "ligand": {"name": "fluoride", "as_a_neutral_molecule": "HF", "SMILES_without_its_movable_protons,_and_with_its_donors_numbered": "[F-:1]"}, "about": "An equilibrium in water at 25 °C and infinite dilution, of the sort that decides what wet etches, cleans and polishes dissolve and keep in solution. A complex here has one central atom, and is given in its lowest form found, with whatever number of bound waters that has. Ions and ligands are crossed to fill series, so many of these species would really precipitate, polymerise or react further, or form too slowly to be seen, and none of that is considered.", "series": ["Binding of F⁻, to give M(II) with 3 × fluoride, at a net charge of −1", "Binding of L, with a charge of −1, to give Ge(II) with 3 × L, at a net charge of −1", "Binding of F⁻, to give Ge(II) with n × fluoride, at a net charge of +2 − n"], "method": {"solvent": "There are two models of the water, both inside a continuum. The fuller one gives each solute 12 explicit outer waters, beyond any that are bound to its centre. The other has no outer waters. The continuum has no hydrogen bonds, and hydrates small or highly charged ions too weakly, so without outer waters a reaction that neutralises charge is often too favourable by many powers of ten.", "structures": "The learned potential OrbMol-v2, with a cheap continuum and corrections from DFT, searched the number of bound waters, the donors, the protons' places, the shape and the conformation. The lowest forms were then relaxed in B3LYP-D4 by PySCF, in C-PCM water with SMD's radii, with def2-SVP on H to F, def2-TZVP on heavier atoms (less the main groups' f functions), and diffuse functions on N, chalcogens and halogens. They were ranked by their free energy in ωB97M-V, the main method, less 8 kJ/mol for each bound water, which is our estimate of its gain from outer waters. The lowest was given outer waters, as were any close second and any likely form with one or two more bound waters, which may last only among outer ones. The lowest of those was then taken, by that method and the potential's vibrations, or by DFT's own where those were in doubt. It's used in every method. The model with no outer waters uses the form from which that cluster was begun, which needn't be its own lowest. Except under its clusters, a species is described below as it is with no outer waters.", "outer_waters": "The learned potential searched about 250 arrangements of the outer waters on that form, and B3LYP-D4 relaxed the whole of the likeliest cluster in which the solute keeps its protons and ligands. Its vibrations are from one-sided differences of DFT's forces, less the potential's estimate of their anharmonic error. A solute X has the chemical potential of X(H₂O)₁₂, less that of (H₂O)₁₂ at a twelfth of the liquid's concentration. One minimum so stands for the liquid's many arrangements. Bound waters may come off as it relaxes, which leaves more than 12 outer ones, and those further ones are subtracted at water's own chemical potential. The solute's conformation isn't searched again among the waters, so it may keep an inner hydrogen bond that they would really open. A free ligand, or an ion with only water's ligands, usually has the mean of two or three independent searches. Any CCSD(T) value with outer waters is ωB97M-V's, plus what CCSD(T) changes in the reaction without them, in which each proton is for this counted as H₃O⁺ less H₂O. There is none if a species has another form among the waters.", "free_energies": "All methods share the terms for nuclear motion: a rigid rotor with B3LYP-D4's unscaled harmonic vibrations, from differences of its forces, with Grimme's free-rotor entropy for modes under about 100 cm⁻¹. Small imaginary wavenumbers, which waters' nearly free turns often give, count as real. The terms include the spin's multiplicity and the symmetry number, which for a complex and its clusters is that of its donors on the nearest ideal polyhedron, halved if it's chiral and its ligand isn't. A linear complex has the whole molecule's, if that is larger. Other forms, conformers and orbital degeneracy aren't counted. Solutes are at 1 mol/L, and water is the pure liquid.", "energies": "Final energies are single points by PySCF, in the def2-TZVPD basis with density fitting, in SMD's continuum of water at 25 °C, with SMD18's radii for Br and I and at least 2 Å for each metal. Elements past Kr have def2's scalar-relativistic core potentials, and there is no other relativity, no spin–orbit coupling and no counterpoise correction. The second continuum is C-PCM, with 1.2 times the van der Waals radii (1.32 Å for H, and at least 2.4 Å for metals) and no surface tensions. The values in a vacuum are on the same structures. There most ions with two or more negative charges don't bind their last electrons, which only the basis holds in. CCSD(T) is a composite estimate of its basis limit in a vacuum, with ωB97M-V's solvation energy added: Hartree–Fock in quadruple zeta, MP2's correlation extrapolated from triple and quadruple zeta (both by PySCF), and Psi4's DLPNO-CCSD(T) less its local MP2 in triple zeta, with its normal cut-offs, but for a tight one on pairs and looser ones on triples. The bases are jun-cc-pV(n+d)Z for H, B to F and Al to Cl, cc-pwCVnZ for the d block, and aug-cc-pwCVnZ less its highest diffuse shell for the heavier p block, with core potentials from Cu on. The d block's outer cores and the heavier p block's d shells are correlated, and other cores are frozen. On 14 small reactions of ours, the local approximation was 0.014 eV (0.6% of their mean size) from canonical CCSD(T) on average, and at most 0.04 eV (3%), and bound every complex a little too weakly.", "water": "With outer waters, a water molecule's chemical potential is the step from (H₂O)₁₂ to (H₂O)₁₃, by the means of about 16 searches of each. Without them, it's that of one molecule in the continuum, at 55.34 mol/L.", "properties": "Charges, spins and Wiberg's bond orders are of ωB97M-V's orbitals in SMD, in intrinsic atomic orbitals that are built on the free atoms' Hartree–Fock orbitals. The frontier levels are that calculation's too, where the lowest empty one is often a diffuse state, and the dipole is about the centre of mass.", "tests": "Of 464 species that were searched again with twice the starts, 13 came out over 14 kJ/mol lower with outer waters, which is 2.5 powers of ten in a constant, and 13 as much higher. The largest fall was 25 kJ/mol. Of 925 searches of outer waters on ions that had several, 1 ended over 25 kJ/mol above their middle one, or the lower of two. Such a stray is left out, but wouldn't be noticed in a complex with a ligand, which nearly always has only one. In 189 reactions with no outer waters, ωB97M-V/def2-QZVPPD was 2.9 kJ/mol from the main method on average (4.2% of their free energies' mean size). In 189 reactions with no outer waters, ωB97M-V by Psi4 was 0.9 kJ/mol from the main method on average (1.3% of their free energies' mean size).", "runs": "The runs below include those on rival forms, whose warnings needn't apply to the forms that are used."}, "results": [{"model": "with 12 outer waters", "equation": "[GeF₂(H₂O)] + F⁻ ⇌ [GeF₃]⁻ + H₂O", "known_error": "Against 553 binding constants that were measured, or follow from measured constants, ωB97M-V's values with 12 outer waters were 2.5 powers of ten off on average (50% of their mean size), with a mean error of +1.8. The other methods' average misses were: PBE0-D3(BJ) 3.3, r²SCAN-D4 2.9, CCSD(T) 2.5 (on 131). Between like-charged cases that differ only in the ion or the ligand, the 2741 changes were off by 67% of their measured mean size, and 92% of the 1754 of a power of ten or more had the right sign. Within one oxidation state, the 2708 changes were off by 67% of their measured mean size, and 92% of the 1736 of a power of ten or more had the right sign. The check of ωB97M-V, whose marks were 2 powers of ten, 50% and 85%, was missed. For the 270 with a ligand that we class, like this one, as binding by one donor, the mean error was +0.3, with a standard deviation of 1.9. For the 16 with this case's charges, the mean error was −0.1, with a standard deviation of 2.0. For the 44 with this ligand, the mean error was +0.1, with a standard deviation of 1.5. Too few have this ion to give an error for those.", "scatter": "Independent searches of one solute's outer waters scatter by about 6 kJ/mol, which here is a standard deviation of about 1.5 in the value.", "log₁₀ K of binding": {"ωB97M-V": 3.3, "PBE0-D3(BJ)": 2.4, "r²SCAN-D4": 2.0, "CCSD(T)": 3.9}, "agreement": "The 4 methods agree in sign, and span 1.9, or 58% of ωB97M-V's value. They share the structures and the model of the water, whose errors aren't in that spread."}, {"model": "with no outer waters", "equation": "[GeF₂(H₂O)] + F⁻ ⇌ [GeF₃]⁻ + H₂O", "known_error": "Against 553 binding constants that were measured, or follow from measured constants, ωB97M-V's values with no outer waters were 9.3 powers of ten off on average (185% of their mean size), with a mean error of +9.3. The other methods' average misses were: PBE0-D3(BJ) 10.0, r²SCAN-D4 10.1, LC-ωPBE-D3(BJ) 10.4, CCSD(T) 9.1 (on 188). Between like-charged cases that differ only in the ion or the ligand, the 2741 changes were off by 121% of their measured mean size, and 93% of the 1754 of a power of ten or more had the right sign. Within one oxidation state, the 2708 changes were off by 120% of their measured mean size, and 93% of the 1736 of a power of ten or more had the right sign. The check of ωB97M-V, whose marks were 2 powers of ten, 50% and 85%, was missed. For the 270 with a ligand that we class, like this one, as binding by one donor, the mean error was +6.9, with a standard deviation of 5.1. For the 16 with this case's charges, the mean error was +8.7, with a standard deviation of 4.2. For the 44 with this ligand, the mean error was +14.4, with a standard deviation of 3.7. Too few have this ion to give an error for those.", "log₁₀ K of binding": {"ωB97M-V": 19.4, "PBE0-D3(BJ)": 19.7, "r²SCAN-D4": 20.8, "LC-ωPBE-D3(BJ)": 19.5, "CCSD(T)": 20.0}, "agreement": "The 5 methods agree in sign, and span 1.4, or 7% of ωB97M-V's value. They share the structures and the model of the water, whose errors aren't in that spread.", "in_another_continuum": {"ωB97M-V in C-PCM": 20.8}}], "free_energy's_parts_kJ_per_mol": {"ωB97M-V energy in a vacuum": -275.6, "ωB97M-V SMD solvation": 163.5, "B3LYP-D4 nuclear motion, with spin and symmetry": 1.3, "total with no outer waters": -110.8, "ωB97M-V change to the model with outer waters": 92.0, "total with 12 outer waters": -18.8}, "species": [{"species": "[GeF₂(H₂O)]", "spin": "singlet", "coordination_number": 3, "shape": "trigonal pyramidal", "bonds_to_the_centre": [{"donor": "F", "B3LYP-D4_lengths_Å": [1.841, 1.845], "ωB97M-V_bond_orders": [0.62, 0.62]}, {"donor": "H₂O", "B3LYP-D4_lengths_Å": [2.155], "ωB97M-V_bond_orders": [0.39]}], "ωB97M-V_charges_e": {"Ge": 1.04, "F, on average": -0.63, "H₂O": 0.22}, "most_positive_proton": {"on": "O", "ωB97M-V_charge_e": 0.444, "B3LYP-D4_bond_length_Å": 0.975}, "ωB97M-V_levels_eV": {"highest filled": -10.01, "lowest empty": 0.964}, "ωB97M-V_dipole_D": 6.65, "ωB97M-V_SMD_solvation_energy_kJ_per_mol": -76.7, "CCSD_T1_diagnostic": 0.0146, "B3LYP-D4_zero_point_energy_kJ_per_mol": 72.9, "symmetry_number": 1, "searched": {"relaxations by the learned potential": 132, "constitutions ranked by DFT": 5, "forms that DFT began to relax": 6}, "other_forms": [{"form": "[GeF₂(H₂O)₂]", "spin": "singlet", "shape": "seesaw", "donors": {"F": 2, "H₂O": 2}, "free_energy_above_it_with_no_outer_waters_kJ_per_mol": {"ωB97M-V": 14.3, "PBE0-D3(BJ)": 14.6, "r²SCAN-D4": 11.9, "LC-ωPBE-D3(BJ)": 18.5}}], "its_clusters_with_outer_waters": [{"hydrogen_bonds_given_to_the_outer_waters": 2, "hydrogen_bonds_taken_from_them": 3, "ωB97M-V_charge_on_them_e": 0.11, "B3LYP-D4_bonds_to_the_centre_Å": {"F": [1.87, 1.896], "H₂O": [1.985]}, "ωB97M-V_chemical_potential_less_that_with_no_outer_waters_kJ_per_mol": -5.5}]}, {"species": "F⁻", "spin": "singlet", "ωB97M-V_most_negative_donor's_charge_e": -1.0, "ωB97M-V_levels_eV": {"highest filled": -10.196, "lowest empty": 3.901}, "ωB97M-V_dipole_D": 0.0, "ωB97M-V_SMD_solvation_energy_kJ_per_mol": -358.7, "CCSD_T1_diagnostic": 0.0207, "B3LYP-D4_zero_point_energy_kJ_per_mol": 0.0, "symmetry_number": 1, "its_clusters_with_outer_waters": [{"hydrogen_bonds_given_to_the_outer_waters": 0, "hydrogen_bonds_taken_from_them": 5, "ωB97M-V_charge_on_them_e": -0.36, "ωB97M-V_chemical_potential_less_that_with_no_outer_waters_kJ_per_mol": -73.5}, {"hydrogen_bonds_given_to_the_outer_waters": 0, "hydrogen_bonds_taken_from_them": 4, "ωB97M-V_charge_on_them_e": -0.35, "ωB97M-V_chemical_potential_less_that_with_no_outer_waters_kJ_per_mol": -68.4}, {"hydrogen_bonds_given_to_the_outer_waters": 0, "hydrogen_bonds_taken_from_them": 4, "ωB97M-V_charge_on_them_e": -0.33, "ωB97M-V_chemical_potential_less_that_with_no_outer_waters_kJ_per_mol": -70.5}]}, {"species": "[GeF₃]⁻", "spin": "singlet", "coordination_number": 3, "shape": "trigonal pyramidal", "bonds_to_the_centre": [{"donor": "F", "B3LYP-D4_lengths_Å": [1.873, 1.874, 1.874], "ωB97M-V_bond_orders": [0.57, 0.57, 0.57]}], "ωB97M-V_charges_e": {"Ge": 0.96, "F, on average": -0.65}, "ωB97M-V_levels_eV": {"highest filled": -9.183, "lowest empty": 1.457}, "ωB97M-V_dipole_D": 4.05, "ωB97M-V_SMD_solvation_energy_kJ_per_mol": -241.1, "CCSD_T1_diagnostic": 0.0157, "B3LYP-D4_zero_point_energy_kJ_per_mol": 12.3, "B3LYP-D4_symmetric_stretch_of_the_bonds_to_the_centre_cm⁻¹": 506, "symmetry_number": 3, "searched": {"relaxations by the learned potential": 176, "constitutions ranked by DFT": 3, "forms that DFT began to relax": 7}, "B3LYP-D4_harmonic_wavenumbers_cm⁻¹": "199 200 255 452 452 506", "B3LYP-D4_atoms_Å": "Ge 0.000 0.000 0.000; F 1.451 0.442 1.100; F -0.389 -1.535 1.002; F 1.094 -0.959 -1.180", "its_clusters_with_outer_waters": [{"hydrogen_bonds_given_to_the_outer_waters": 0, "hydrogen_bonds_taken_from_them": 5, "ωB97M-V_charge_on_them_e": -0.25, "B3LYP-D4_bonds_to_the_centre_Å": {"F": [1.876, 1.894, 1.898]}, "ωB97M-V_chemical_potential_less_that_with_no_outer_waters_kJ_per_mol": 6.6}], "the_first_cluster's_B3LYP-D4_atoms_Å": "Ge 0.000 0.000 0.000; F 1.693 0.642 0.492; F 0.166 -1.496 1.149; F 0.752 -0.988 -1.435; O 1.902 -1.722 3.317; H 1.202 -1.609 2.643; H 2.679 -1.277 2.901; O 3.825 -0.403 1.823; H 4.188 -1.122 1.240; H 3.104 0.005 1.298; O 4.193 -4.913 1.215; H 3.559 -4.747 1.948; H 4.482 -4.016 0.925; O 7.271 -1.687 -0.649; H 7.231 -1.245 -1.511; H 7.585 -0.991 -0.016; O 0.232 -4.285 1.088; H 0.149 -3.313 1.026; H 0.833 -4.420 1.855; O 2.184 -5.090 -0.734; H 1.421 -4.828 -0.166; H 2.932 -5.138 -0.094; O 8.081 0.129 1.221; H 7.292 0.612 1.577; H 8.669 0.821 0.881; O 5.860 1.355 2.243; H 5.644 2.165 1.758; H 5.094 0.744 2.078; O 4.764 -2.380 0.238; H 4.145 -2.411 -0.536; H 5.655 -2.147 -0.125; O 2.930 -2.647 -1.774; H 2.172 -2.045 -1.627; H 2.610 -3.534 -1.472; O 2.189 -4.398 3.101; H 2.114 -4.828 3.966; H 2.134 -3.419 3.274; O 0.041 -0.766 -4.093; H 0.300 -0.848 -3.153; H 0.686 -1.308 -4.570"}], "run_times": ["a search by a learned potential (OrbMol-v2, with a cheap continuum), with single points and forces by B3LYP-D4 in C-PCM water in PySCF, 2 runs (7 to 9 atoms): 61 to 72 s each on 8 vCPUs (AMD EPYC).", "relaxation of the likeliest forms by B3LYP-D4 in C-PCM water, in PySCF, 3 runs (3 to 9 atoms): 17 to 274 s each on 4 vCPUs (AMD EPYC).", "a search by a learned potential (OrbMol-v2, with a cheap continuum), with single points by B3LYP-D4 in C-PCM water in PySCF (3 atoms): 18 s on 8 vCPUs (AMD EPYC).", "vibrations by B3LYP-D4 in C-PCM water, in PySCF, 4 runs (3 to 9 atoms): 5 to 150 s each on 4 vCPUs (AMD EPYC).", "def2-TZVPD single points in PySCF, in four functionals in SMD water, and in ωB97M-V also in C-PCM and a vacuum, 8 runs (1 to 9 atoms): 8 to 127 s each on 4 vCPUs (AMD EPYC).", "a search of outer waters by a learned potential (OrbMol-v2, with a cheap continuum), 6 runs (37 to 45 atoms): 409 to 638 s each on 32 vCPUs (AMD EPYC).", "relaxation with outer waters by B3LYP-D4 in C-PCM water, in PySCF, 6 runs (37 to 45 atoms): 219 to 1,428 s each on 16 vCPUs (AMD EPYC).", "def2-TZVPD single points in PySCF, in three functionals in SMD water, 3 runs (40 to 45 atoms): 477 to 787 s each on 16 vCPUs (AMD EPYC, Intel Xeon).", "vibrations with outer waters by B3LYP-D4 in C-PCM water, in PySCF, 5 runs (37 to 42 atoms): 590 to 1,954 s each on 32 vCPUs (AMD EPYC).", "single point by B3LYP-D4 in C-PCM water, in PySCF (1 atoms): 10 s on 4 vCPUs (AMD EPYC).", "def2-TZVPD single points in PySCF, in three functionals in SMD water, 3 runs (37 atoms): 510 to 528 s each on 8 vCPUs (AMD EPYC).", "a search for forms with more bound waters by a learned potential (OrbMol-v2, with a cheap continuum), with single points by B3LYP-D4 in C-PCM water in PySCF (7 atoms): 24 s on 8 vCPUs (Intel Xeon)."]}